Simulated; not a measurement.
{"formula": "Sr2Mg15Zn2", "space_group": "R-3m", "property": "Bader charges", "method": {"name": "r²SCAN, with Bader's analysis of the density", "program": "our DFT code", "known_error": "In our tests on over 100 crystals, our DFT code's and VASP's mean charges of an element differed by 0.01 e in the median, and by about 0.3 e at most, in perchlorates, where our DFT code's match a calculation with all the electrons."}, "notes": ["Sites are numbered by element in the order of the structure's list, and are given only where an element's atoms differ by 0.05 e or more.", "A Bader charge is not an oxidation state: in a salt it's usually smaller, and in an alloy it also counts how the atoms share the space.", "Our own script averages the atoms' charges, and gives any maximum of the density on a bond between two like atoms of a non-metal or metalloid to those atoms.", "Electrons between the atoms, as in an electride, count as an atom's unless the density has a maximum there."], "structure": {"cell": {"a": 10.331, "c": 15.215}, "sites": [["Sr", "6c", 0, 0, 0.3314], ["Mg", "9d", 0.5, 0, 0.5], ["Mg", "18f", 0.2915, 0, 0], ["Mg", "18h", 0.1658, 0.8342, 0.1797], ["Zn", "6c", 0, 0, 0.0905]], "relaxed_in": "r²SCAN", "starting_structure": "a calculated one from the Alexandria database"}, "values": {"mean_charges_e": {"Sr": 1.28, "Mg": 0.79, "Zn": -1.25}, "charges_of_unlike_sites_e": {"Mg1": 0.96, "Mg2": 0.74, "Mg3": 0.75}, "mean_basin_volumes_Å3": {"Sr": 23.4, "Mg": 15.5, "Zn": 33.1}, "electrons_outside_the_atoms_per_formula_unit": 11.9}, "ground_state": {"method": "r²SCAN", "program": "our DFT code", "energy_above_hull_meV_per_atom": 61, "magnetic_order": "none"}, "notes_on_the_results": {"notes": ["The density has maxima away from the nuclei, whose 11.90 electrons per formula unit belong to no atom.", "The basins leave out 26% of the cell, where the density is under 0.001 electrons per bohr³ or belongs to no atom."]}, "run_times": {"this_property": ["Our DFT code, r²SCAN single point with Bader charges (19 atoms, 200 k-points): 44 s on 16 vCPUs (Intel Xeon)."]}}